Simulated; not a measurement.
{"property": "core-level binding energies and their shifts (XPS)", "molecule": "Ru(C6H6)(chd)", "molecule_name": "(benzene)(1,3-cyclohexadiene)ruthenium", "structure_from": "One conformer of a single free molecule, which r²SCAN+rVV10 in our DFT code relaxed from the learned potential OrbMol's. Some such vapours are largely dimers, and some of these compounds may never have been made.", "series": ["Core levels of compounds of Ru, as free molecules, changing the ligands"], "definition": "A binding energy is the energy that takes one electron out of that atom's core shell, with the other electrons relaxed and the nuclei held, as in the main line of an X-ray photoelectron spectrum (XPS). It counts from the vacuum level. A shift is this line less the other, so that a positive one is a higher binding energy. Its initial-state part is the change in the depth of the shell's Kohn–Sham level without a hole, and its final-state part is the rest, which is negative where the hole is better screened. Satellites, multiplets and vibrations are left out.", "method": "Plane-wave PAW DFT in VASP 6.6.1, in r²SCAN, HSE06, RPBE and PBEsol, all on that one structure, with a cutoff of 450 eV, real-space projectors, Gaussian smearing of 0.05 eV and a cube 17 Å wide, with the Coulomb kernel cut off. The PAW files are Ru, C and H. Each energy is the difference of two self-consistent total energies, with and without the hole (ΔSCF). The hole is spherical and has no spin, and the rest of the core is frozen. The runs have no spin. The electron leaves the molecule. With a hole the bands' fillings are held, with few or no empty bands, so VASP's warnings of too few bands and of their order are expected. The energy is minimised until a step gains under 3 meV, or for at most 40 steps (twice, if those still gain over 30), in PBEsol from the ground state's orbitals, and then in each other functional from the last one's. That aims at the state which grows out of the ground state, though where the hole pulls an empty level down, electrons can drift into it. Charges are Bader's, from critic2, and count the hole's own. They're only a rough guide to a shift, since a hole makes its atom's basin swell, and the border between two atoms of one element moves easily.", "scale": "The calculation gives only differences, so each functional is made to match one measured line of each element, which no shift depends on: Ru 3d5/2 at 280 eV from the Fermi level in ruthenium (as given by the X-Ray Data Booklet), with HSE06 made to match r²SCAN on RuCp2 gas instead; C 1s at 290.84 eV in CH4 gas (as given by Wang and Chong, 2025). ", "known_errors": "Our lab check was on free molecules. r²SCAN missed 90 measured shifts between two gases or two atoms of one by 0.14 eV on average, or 7% of their mean size (HSE06 by 0.16 eV, RPBE by 0.21 eV and PBEsol by 0.17 eV), and by 0.8 at most, and had the right sign in 86 of the 86 of 0.2 eV or more. That met our own marks. It didn't cover all of this molecule's elements. A transition metal's own line in a compound is less sure: r²SCAN missed 6 measured shifts of Ti, Cr, Fe and Co between gases by 0.45 eV on average, or 18% (HSE06 by 0.30 eV). The scale of Ru is set in a metallic crystal, and carries over to other materials less well. On such scales r²SCAN's binding energies of gases were off from measurements by -0.1 to +0.1 eV for Sn, -1.2 to -0.3 eV for Ti, -1.1 to -0.3 eV for Cr, +0.3 to +0.4 eV for Fe and +0.2 to +0.9 eV for Co (at most 0.3%), and no other element was tested. A distance between such a line and another element's has that error too, and shifts between like compounds should be surer. On the molecules by which we chose the PAW files, r²SCAN's shifts differed on average from those of all-electron PySCF, whose whole core relaxes, by 0.34 eV for Ru (5%; 3 molecules; 0.07 eV in the final-state part alone) and 0.05 eV for C (1%; 10 molecules; 0.03 eV in the final-state part alone). A line also depends on its structure: bonds 0.02 Å shorter moved one molecule's Hf 4f by 0.22 eV.", "lines": [{"line": "Ru 3d5/2", "atom": "Ru1", "which_is": "Ru bonded to 10 C", "atoms_like_it_with_itself": 1, "bond_lengths_ang": {"C": "2.13 to 2.24"}, "binding_energy_eV": {"r²SCAN": 285.35, "HSE06": 285.27, "RPBE": 285.29, "PBEsol": 285.33}, "shifts": [{"from": "free RuCp2's Ru bonded to 10 C", "eV": {"r²SCAN": -0.42, "HSE06": -0.5, "RPBE": -0.37, "PBEsol": -0.38}, "initial-state_part_in_r²SCAN_eV": -0.01, "final-state_part_in_r²SCAN_eV": -0.41}], "in_r²SCAN": {"bader_charge_without_and_with_the_hole_e": [0.61, 0.32]}}, {"line": "C 1s", "atom": "C2", "which_is": "C bonded to H, 2 C and Ru", "atoms_like_it_with_itself": 6, "bond_lengths_ang": {"H": [1.08], "C": [1.41, 1.42], "Ru": [2.24]}, "binding_energy_eV": {"r²SCAN": 290.29, "HSE06": 290.4, "RPBE": 290.18, "PBEsol": 290.36}, "shifts": [{"from": "free CH4's C bonded to 4 H", "eV": {"r²SCAN": -0.55, "HSE06": -0.44, "RPBE": -0.66, "PBEsol": -0.48}, "initial-state_part_in_r²SCAN_eV": 1.26, "final-state_part_in_r²SCAN_eV": -1.81}], "in_r²SCAN": {"bader_charge_without_and_with_the_hole_e": [-0.17, -1.25], "range_of_the_like_atoms'_initial-state_shifts_from_this_one_eV": [-0.06, 0.11]}}, {"line": "C 1s", "atom": "C3", "which_is": "C bonded to 2 H and 2 C", "atoms_like_it_with_itself": 2, "bond_lengths_ang": {"H": [1.09, 1.1], "C": [1.52, 1.53]}, "binding_energy_eV": {"r²SCAN": 289.73, "HSE06": 289.71, "RPBE": 289.72, "PBEsol": 289.85}, "shifts": [{"from": "free CH4's C bonded to 4 H", "eV": {"r²SCAN": -1.11, "HSE06": -1.13, "RPBE": -1.12, "PBEsol": -0.99}, "initial-state_part_in_r²SCAN_eV": 0.09, "final-state_part_in_r²SCAN_eV": -1.2}], "in_r²SCAN": {"bader_charge_without_and_with_the_hole_e": [0.1, -1.05]}}, {"line": "C 1s", "atom": "C4", "which_is": "C bonded to H, 2 C and Ru", "atoms_like_it_with_itself": 2, "bond_lengths_ang": {"H": [1.09], "C": [1.43, 1.52], "Ru": [2.16]}, "binding_energy_eV": {"r²SCAN": 289.13, "HSE06": 289.12, "RPBE": 289.14, "PBEsol": 289.36}, "shifts": [{"from": "free CH4's C bonded to 4 H", "eV": {"r²SCAN": -1.71, "HSE06": -1.72, "RPBE": -1.7, "PBEsol": -1.48}, "initial-state_part_in_r²SCAN_eV": 0.24, "final-state_part_in_r²SCAN_eV": -1.95}], "in_r²SCAN": {"bader_charge_without_and_with_the_hole_e": [-0.08, -1.1]}}, {"line": "C 1s", "atom": "C5", "which_is": "C bonded to H, 2 C and Ru", "atoms_like_it_with_itself": 2, "bond_lengths_ang": {"H": [1.08], "C": [1.42, 1.43], "Ru": [2.13]}, "binding_energy_eV": {"r²SCAN": 289.69, "HSE06": 289.72, "RPBE": 289.66, "PBEsol": 289.85}, "shifts": [{"from": "free CH4's C bonded to 4 H", "eV": {"r²SCAN": -1.15, "HSE06": -1.12, "RPBE": -1.18, "PBEsol": -0.99}, "initial-state_part_in_r²SCAN_eV": 0.61, "final-state_part_in_r²SCAN_eV": -1.76}], "in_r²SCAN": {"bader_charge_without_and_with_the_hole_e": [-0.19, -1.23]}}], "agreement_of_the_functionals": {"shifts_whose_sign_they_agree_on": 5, "shifts_whose_sign_they_disagree_on": 0, "their_mean_span": "0.18 eV, or 19% of the shifts' mean size"}, "structure": {"about": "In Å. The atoms with lines are numbered.", "atoms": ["Ru1 0.00 0.00 0.00", "C2 0.69 1.38 -1.63", "C3 -2.83 -0.75 0.90", "C4 -0.51 -1.28 1.66", "C5 -1.10 1.03 1.50", "C 1.77 1.07 -0.77", "C -0.08 0.33 -2.19", "C 0.26 -1.03 -1.94", "C 1.38 -1.31 -1.12", "C 2.15 -0.28 -0.56", "H 2.34 1.87 -0.30", "H 0.40 2.41 -1.79", "H -0.95 0.57 -2.77", "H -0.33 -1.83 -2.37", "H 1.62 -2.34 -0.89", "H 2.98 -0.51 0.09", "C -1.93 -1.80 1.55", "C -2.03 0.49 0.55", "C -0.27 0.06 2.11", "H -2.30 -2.08 2.54", "H -1.93 -2.72 0.96", "H -3.29 -1.14 -0.01", "H -3.66 -0.47 1.57", "H -2.55 1.21 -0.07", "H -0.96 2.09 1.67", "H 0.55 0.33 2.77", "H 0.23 -2.03 1.95"]}, "run_times": ["the ground state of a molecule in VASP, in PBEsol and then RPBE and then r²SCAN and then HSE06 (27 atoms): 243 s on 16 vCPUs (AMD EPYC).", "a core hole of a molecule in VASP, in PBEsol and then RPBE and then r²SCAN and then HSE06, 5 runs (27 atoms): 206 to 362 s each on 16 vCPUs (AMD EPYC, Intel Xeon)."]}